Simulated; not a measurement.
{"formula": "NaNpF4", "space_group": "I4_1/amd", "property": "band gap", "method": {"name": "HSE06, without phonons or spin–orbit coupling", "program": "dft", "known_error": "We have no test on such magnets, and in our tests on four magnetic dioxides of actinides HSE06 missed the measured gap by 0.3 eV on average."}, "notes": ["Spin–orbit coupling, which is left out, splits a partly filled f shell, and may change this gap markedly.", "Coordinates of k are in the reciprocal axes of the conventional cell.", "The remaining notes are on the crystal's structure and ground state.", "A partly filled 5f shell has several states in r²SCAN, and a calculation can end in one that is up to 0.1 eV per atom above the lowest, with another gap and another ranking of the magnetic orders.", "The ground state's moments on neptunium are the spins alone, without the orbital moments that spin–orbit coupling brings. The real moments on neptunium, and their order, may be quite different, or they may vanish.", "r²SCAN puts the filled 5f levels of neptunium too high and the empty ones too low, so the real gap may be much wider than r²SCAN's, as it was by 1.5 to 2 eV in our tests of three dioxides.", "r²SCAN can choose the wrong magnetic order, or give one to a crystal that really has none."], "structure": {"origin_choice": 2, "cell": {"a": 5.572, "c": 11.323}, "sites": [["Na", "4a", 0, 0.75, 0.125], ["Np", "4b", 0, 0.25, 0.375], ["F", "16f", 0.2589, 0, 0]], "relaxed_in": "r²SCAN", "starting_structure": "a calculated one from the Alexandria database"}, "values": {"band_gap_eV": 3.47, "gap_type": "indirect, but nearly direct", "valence_top_at": "zone-boundary point k = (0.5, 0.5, 0)", "conduction_bottom_at": "Γ", "least_direct_gap_eV": 3.5, "least_direct_gap_at": "Γ", "band_gap_with_spin_orbit_eV": null}, "ground_state": {"method": "r²SCAN", "program": "dft", "energy_above_hull_meV_per_atom": 42, "band_gap_eV": 1.73, "band_gap_with_spin_orbit_eV": 1.49, "magnetic_order": "antiferromagnetic"}, "notes_on_the_results": {"notes": ["HSE06 with spin–orbit coupling isn't set up here for magnets. The change that the coupling makes in r²SCAN would leave a gap of 3.23 eV, but what it does to this partly filled shell there needn't hold in HSE06.", "The remaining notes are on the crystal's structure and ground state.", "Another structure of this formula, one built by analogy with a form of NaPuF₄, in space group P1, lies 37 meV per atom below the crystal."]}, "run_times": {"this_property": ["HSE06 single point with band energies, 2 runs (12 atoms, 75 k-points, bands at 7 k-points, spin-polarised): 2.9 to 5.0 min each on 16 vCPUs.", "PBEsol+U single point, 2 runs (12 atoms, 16 k-points, spin-polarised): 9 s each on 4 vCPUs (Intel Xeon).", "PBEsol+U search for the lowest filling of the orbitals (12 atoms, 16 k-points, spin-polarised, light settings): 22 s on 4 vCPUs (Intel Xeon).", "Together these used 2.2 vCPU-hours."]}}